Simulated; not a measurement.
{"formula": "Sr3Cu2Ga2", "space_group": "Pbcm", "property": "relaxed structure and formation energy", "method": {"name": "r²SCAN", "program": "dft", "known_error": "On alloys and other crystals with few anions or none in our tests, it missed measured formation enthalpies by 0.05 eV per atom and volumes by 1.5% on average. Its competing phases and elements may have used any of our builds. Put on one zero, their energies agreed within 0.13 meV per atom in nine of ten, but about one magnetic run in fifty ended in another state."}, "notes": ["A learned potential took the relaxation's first steps, and DFT finished it. No distortion of lower symmetry was looked for, except any that an order of spins or orbitals brings, so the crystal may be unstable against one.", "The hull is built from a list of measured and predicted phases of these elements, in the same method. Most of those were relaxed by a learned potential and then loosely by DFT, which in a few left the potential's cell as it was.", "In our tests the cohesive energies of 22 transition metals missed by 0.4 eV per atom on average, and a compound carries its elements' errors in proportion.", "The states at the Fermi level are averaged over about 0.1 eV.", "A label such as Sr1 counts that element's sites, in the structure's order.", "The formation energy is relative to fcc Sr (ferromagnetic in r²SCAN, unlike the real metal; the moments lower that metal by about 8 meV per Sr atom), fcc Cu and α-Ga.", "Our list of phases has no other structure of this formula, so none was compared."], "caution": "Some of these results are doubtful; see the notes after them.", "structure": {"cell": {"a": 6.019, "b": 8.555, "c": 13.738}, "sites": [["Sr", "4d", 0.1584, 0.2385, 0.25], ["Sr", "8e", 0.3649, 0.613, 0.6011], ["Cu", "8e", 0.1079, 0.5267, 0.0845], ["Ga", "4c", 0.1199, 0.25, 0], ["Ga", "4d", 0.3116, 0.586, 0.25]], "relaxed_in": "r²SCAN", "before_relaxation": {"source": "a calculated one from the Alexandria database", "space_group": "Pbcm", "cell": {"a": 6.068, "b": 8.622, "c": 13.882}, "sites": [["Sr", "4d", 0.1542, 0.2402, 0.25], ["Sr", "8e", 0.3654, 0.6124, 0.6015], ["Cu", "8e", 0.1116, 0.5275, 0.0852], ["Ga", "4c", 0.1195, 0.25, 0], ["Ga", "4d", 0.3169, 0.5879, 0.25]]}}, "values": {"formation_energy_eV_per_atom": -0.264, "energy_above_hull_meV_per_atom": 55, "cohesive_energy_eV_per_atom": 2.96, "band_gap_eV": 0.0, "states_at_fermi_level_per_eV_per_atom": 0.52, "unenhanced_sommerfeld_coefficient_mJ_per_K2_per_mol_of_atoms": 1.24, "density_g_per_cm3": 4.97, "volume_Å3_per_atom": 25.27, "magnetic_order": "ferromagnetic", "kind_of_order_is_decided_in_this_method": false, "net_moment_μB_per_formula_unit": 0.18, "dimensions_of_bonding": 3, "is_polar": false, "nearest_neighbours_Å": {"Cu–Ga": 2.62, "Sr–Cu": 3.07, "Sr–Ga": 3.11}, "neighbours": {"Sr1": "5 Ga at 3.11 to 3.45 Å, 4 Cu (2 at 3.32 and 2 at 3.37 Å) and 6 Sr (2 at 3.75, 2 at 3.84 and 2 at 3.97 Å)", "Sr2": "4 Cu at 3.07 to 3.46 Å, 5 Ga at 3.30 to 3.71 Å and 5 Sr at 3.63 to 3.97 Å", "Cu": "3 Ga (1 at 2.62, 1 at 2.63 and 1 at 2.64 Å), 1 Cu at 2.70 Å and 6 Sr at 3.07 to 3.46 Å", "Ga1": "4 Cu (2 at 2.62 and 2 at 2.64 Å) and 8 Sr (4 at 3.44, 2 at 3.59 and 2 at 3.71 Å) [distorted icosahedron]", "Ga2": "2 Cu at 2.63 Å (119° apart) and 7 Sr at 3.11 to 3.45 Å"}, "lowest_mixture_of_other_formulas": [{"formula": "Sr8Ga7", "space_group": "P2_13", "share_of_atoms": 0.429, "formation_energy_eV_per_atom": -0.481, "structure_is_from": "the Materials Project"}, {"formula": "SrCu2Ga", "space_group": "R-3m", "share_of_atoms": 0.343, "formation_energy_eV_per_atom": -0.279, "structure_is_from": "the Materials Project"}, {"formula": "SrCu", "space_group": "P6_3/mmc", "share_of_atoms": 0.229, "formation_energy_eV_per_atom": -0.076, "structure_is_from": "the Materials Project"}], "energy_above_that_mixture_meV_per_atom": 55}, "notes_on_the_results": {"notes": ["The magnetic order is undecided, since the lowest states are too close to rank with confidence. DFT often gives a metal weak moments that the real one lacks, so this one's may not be real."]}, "run_times": {"relaxation_and_ground_state": ["The learned potential PET-MAD, first guess at the structure, which DFT may not use (28 atoms): 12 s on 4 vCPUs (Intel Xeon).", "r²SCAN single point (28 atoms, 18 k-points, spin-polarised): 3.0 min on 4 vCPUs (Intel Xeon).", "r²SCAN single point, 10 runs: from 11 s (28 atoms, 48 k-points, light settings) to 5.0 min (56 atoms, 24 k-points, spin-polarised, light settings) on 16 vCPUs (Intel Xeon), summing to 16 min.", "r²SCAN relaxation (28 atoms, 60 k-points, spin-polarised, 5 steps): 3.4 min on 16 vCPUs (Intel Xeon).", "r²SCAN single point with band energies (28 atoms, 126 k-points, bands at 81 k-points, spin-polarised): 3.4 min on 16 vCPUs (Intel Xeon).", "Together these used 6.4 vCPU-hours."]}}